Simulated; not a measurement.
{"step": "CH2CC* → CHCC* + H*", "face": "RuAl(110)", "about": "Part of a network of reactions for the thermal atomic layer deposition of RuAl on itself. The slab was cut from the crystal at rev-vdW-DF2's lattice (a = 2.993 Å), and is 6.3 Å thick, with its lowest 50% of atoms held and Al and Ru outermost. In rev-vdW-DF2 its surface energy is 42% above that of the lowest face that was tried, (100), at chemical potentials midway between those of the film's equilibria with its two neighbouring solids. In rev-vdW-DF2's tests of this slab with Cl, CO and an adatom, a finer k-mesh than the energies' moved an energy of adsorption by up to 0.007 eV (0.4%), a wider cell (where the site was the same) by 0.01 eV (0.6%), and more held layers by 0.05 eV (2.7%), where the percentages are of those energies' mean size. The clean slab has no moment in rev-vdW-DF2, but r²SCAN+rVV10 has a magnetic state that is 1 meV an atom lower, which isn't used.", "method": "Plane-wave PAW DFT in our DFT code. rev-vdW-DF2 made the structures and vibrations, from starts that learned potentials proposed, and r²SCAN+rVV10, optB88-vdW and RPBE are single points on those structures. optB88-vdW is close kin to rev-vdW-DF2, so their agreement shows little, and RPBE has no dispersion, so it binds large fragments too weakly. A star marks what is adsorbed. Each fragment is alone in its cell on a clean face, where a film that grows is crowded and rough. Energies are electronic, with no zero-point energy unless they say so. The slab is Al32Ru32, with its lowest 32 atoms held, in a cell of 1.01 nm² by 22.5 Å, with a dipole correction. Its k-mesh is 2×2 shifted for structures and 3×3 for energies, which are extrapolated from a Gaussian smearing of 0.2 eV. Each energy had a search for lower electronic states. rev-vdW-DF2's also tested for a magnet, and the other methods have spin only where it found one. Wavenumbers are with the slab held still, so by the reduced mass the stretch of a bond to one of its atoms is too low, by up to about half where that atom is much the lighter. Reactants and products are each at their lowest found, and apart, from runs that aren't among those timed here. Atoms count as bonded within 1.22 times the sum of their covalent radii plus 0.1 Å, and hollows of different stacking aren't told apart.", "search": "The learned potential PET-MAD began 18 scans and 40 guesses with the bonds half made, and refined the lowest, which it also tried at 24 other places. Another learned potential climbed from 32 copies of the lowest tops. DFT tried 3 of the lowest paths, and a lower one may exist. Moves between sites and conformers are taken to be faster than the step. One calculator jumped between all these structures, which is the likely cause of any warning on its trajectory's energy.", "known_errors": ["Against 15 barriers of small molecules on Ru, Rh, Ir and NiAl, derived from measurements (three are those of functionals that match molecular beams, one of them RPBE), the mean absolute error was 0.41 eV (46% of the mean size) in rev-vdW-DF2, 0.50 (55%) in r²SCAN+rVV10, 0.35 (39%) in optB88-vdW and 0.16 (18%) in RPBE. On average rev-vdW-DF2 put the 7 from the gas 0.56 eV (77%) too low, the 5 splittings on the surface 0.29 eV (31%) too low and the 3 recombinations 0.28 eV (22%) too high. In rev-vdW-DF2, 29 differences between them of over 0.2 eV (0.87 on average) were 58% off, and 86% had the right sign. So rev-vdW-DF2 missed our pass mark (0.2 eV and 25%, with differences under 50% off and 85% right in sign). RPBE met it. Trends between faces are barely tested. No measured case had a halogen, a precursor or a large ligand, or was on Mo or a silicide.", "A random 162 steps were searched again on PET-MAD alone, about three times as hard and from another seed. In rev-vdW-DF2 its top was over 0.1 eV lower (about 14% of a typical barrier) in 24, and that much higher in 11. Only 10 of the lower ones were converged saddles that lead to the products, and those were at most 0.5 eV lower.", "As a test of the program alone, VASP made r²SCAN+rVV10 single points on the same structures for 1099 steps of smaller fragments without spin. Its barriers differed from our DFT code's by a mean 0.004 eV (0.6% of their mean size), and by at most 0.03."], "outcome": "The top is a saddle that was converged on DFT's forces, with a negative curvature along its mode. DFT relaxations from its two sides gave the structures before and after it. Those could stop at 0.05 eV/Å, so either may be a shelf and no true minimum.", "top_above_the_reactants_eV": {"rev-vdW-DF2": 0.47, "r²SCAN+rVV10": 0.41, "optB88-vdW": 0.55, "RPBE": 0.56, "range": "0.15 eV, 30% of their mean size (0.14 eV without RPBE)"}, "reaction_energy_eV": {"rev-vdW-DF2": -0.17, "r²SCAN+rVV10": -0.34, "optB88-vdW": -0.1, "RPBE": -0.06, "range": "0.28 eV, 167% of their mean size (0.24 eV without RPBE)", "signs": "agree"}, "rates": {"about": "By transition-state theory, at kT/h over the highest in free energy of the top and the two sides, with no tunnelling, diffusion or count of equivalent paths. Where two fragments meet, a constant is per site, and is to be multiplied by both coverages. The adsorbate's atoms vibrate harmonically on a rigid slab, with imaginary modes and those under 50 cm⁻¹ raised to that, which understates the entropy of what is loosely bound.", "°C": [200, 300, 400], "forward": {"rev-vdW-DF2_zero_point_change_to_the_top_eV": -0.14, "rev-vdW-DF2_prefactor_over_the_top_at_300_°C_per_s": "3.5e+12", "log10_rate_constant_per_s": {"rev-vdW-DF2": [9.0, 9.7, 10.1], "r²SCAN+rVV10": [9.6, 10.2, 10.6], "optB88-vdW": [8.1, 8.9, 9.5], "RPBE": [8.0, 8.9, 9.4], "range": [1.6, 1.3, 1.2], "range_without_RPBE": [1.5, 1.3, 1.1]}}, "backward": {"rev-vdW-DF2_zero_point_change_to_the_top_eV": 0.0, "rev-vdW-DF2_prefactor_over_the_top_at_300_°C_per_s": "7.8e+12", "log10_rate_constant_per_s": {"rev-vdW-DF2": [6.0, 7.3, 8.1], "r²SCAN+rVV10": [4.9, 6.3, 7.3], "optB88-vdW": [5.9, 7.2, 8.1], "RPBE": [6.2, 7.4, 8.3], "range": [1.3, 1.1, 1.0], "range_without_RPBE": [1.1, 1.0, 0.8]}}}, "in_rev-vdW-DF2": {"apart": {"CH2CC*": "C to 2 Al and 1 Ru (×2); C to 1 Ru", "CHCC*": "C to 2 Al and 1 Ru; C to 1 Al and 1 Ru; C to 2 Ru", "H*": "H to 2 Ru"}, "along_the_path": {"before": {"eV_against_the_top_on_the_structures_mesh": -0.43, "parting_C3–H5_Å": 1.09, "bonded": "C to 2 Al and 1 Ru (×2); C to 1 Ru"}, "top": {"eV_against_the_top_on_the_structures_mesh": 0.0, "parting_C3–H5_Å": 1.52, "bonded": "C to 2 Al and 1 Ru; C to 1 Al and 1 Ru; C to 2 Ru; H to 1 Ru"}, "after": {"eV_against_the_top_on_the_structures_mesh": -0.67, "parting_C3–H5_Å": 3.05, "bonded": "C to 2 Al and 1 Ru; C to 1 Al and 1 Ru; C to 2 Ru; H to 2 Ru"}}, "at_the_top": {"bonds_to_the_slab_Å": {"C1–Ru(s)": [1.94], "C1–Al(s)": [2.1, 2.35], "C2–Ru(s)": [2.15], "C2–Al(s)": [2.21], "C3–Ru(s)": [2.16, 2.16], "H5–Ru(s)": [1.69]}, "own_bonds_Å": {"C1–C2": 1.33, "C2–C3": 1.42, "C3–H4": 1.09}, "bader_charge_e": -1.32, "bader_charges_e": {"C1": -0.65, "C2": -0.5, "C3": -0.2, "H4": 0.08, "H5": -0.05}, "work_function_eV": {"clean": 4.91, "with_it": 4.79}, "d_band_centre_of_the_bonded_atoms_when_clean_eV": -0.83, "largest_move_of_a_slab_atom_Å": 0.27, "wavenumbers_cm-1": "835i 258 271 318 357 415 497 506 555 866 961 1120 1567 1742 3021", "structure_Å": "C1 0.00 0.00 1.33; C2 -0.84 1.00 1.59; C3 -1.29 2.34 1.71; H4 -1.83 2.65 2.61; H5 -0.17 3.37 1.72; Al(s) 0.41 1.38 -0.20; Al(s) -1.55 -1.16 -0.01; Ru(s) 1.03 -1.11 0.12; Ru(s) -2.35 1.36 0.10; Ru(s) -0.69 3.71 0.15"}}, "run_times": ["a search for a fragment's poses with the learned potential PET-MAD (69 atoms): 217 s on 16 vCPUs (Intel Xeon).", "a search for a step's saddles with the learned potential PET-MAD (69 atoms): 861 s on 16 vCPUs (Intel Xeon).", "rev-vdW-DF2 search for a saddle and its ends in our DFT code, with the learned potential PET-MAD choosing the steps (69 atoms): 1,103 s on 16 vCPUs (Intel Xeon).", "rev-vdW-DF2 relaxation of a slab in our DFT code (64 atoms): 22 s on 16 vCPUs (AMD EPYC).", "rev-vdW-DF2 single point on a slab in our DFT code, with a search for lower electronic states, 3 runs (64 to 69 atoms): 40 to 566 s each on 16 vCPUs (Intel Xeon).", "r²SCAN+rVV10 single point on a slab in our DFT code, with a search for lower electronic states, 2 runs (64 to 69 atoms): 60 to 224 s each on 16 vCPUs (AMD EPYC, Intel Xeon).", "optB88-vdW single point on a slab in our DFT code, with a search for lower electronic states, 2 runs (64 to 69 atoms): 45 to 61 s each on 16 vCPUs (AMD EPYC, Intel Xeon).", "RPBE single point on a slab in our DFT code, with a search for lower electronic states, 2 runs (64 to 69 atoms): 22 to 25 s each on 16 vCPUs (AMD EPYC, Intel Xeon).", "searches for saddles and their ends with a learned potential, and not DFT (69 atoms): 18 s on one shared H100.", "rev-vdW-DF2 force constants of an adsorbate by finite differences in our DFT code (69 atoms): 321 s on 16 vCPUs (AMD EPYC)."]}